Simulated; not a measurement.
{"formula": "BiPuO4", "space_group": "I4_1/amd", "property": "magnetic ground state among collinear orders", "method": {"name": "r²SCAN+U (U = 1 eV on Pu)", "program": "dft", "known_error": "Our tests don't give its error for the magnetic order of a compound of Np or Pu, and it can choose the wrong order, or give one to a crystal that really has none."}, "notes": ["The moments are spins alone, and a site's is that within a sphere whose radius is about 0.4 of its atom's shortest bond.", "The values with spin–orbit coupling rest on a further run, with no atom moved and the spins started along c. All the others leave it out. A small change in an actinide's spin doesn't show that the coupling matters little.", "The polarisation is averaged over about 0.1 eV.", "The moments on plutonium are the spins alone, without the orbital moment, which opposes the spin and is usually as large or larger. The real moments on plutonium, and their order, may be quite different, or they may vanish."], "caution": "Some of these results are doubtful; see the notes after them.", "structure": {"origin_choice": 2, "cell": {"a": 5.421, "c": 10.858}, "sites": [["Bi", "4a", 0, 0.75, 0.125], ["Pu", "4b", 0, 0.25, 0.375], ["O", "16f", 0.263, 0, 0]], "relaxed_in": "r²SCAN+U (U = 1 eV on Pu)", "starting_structure": "a calculated one, made by putting other elements into a structure from the Materials Project or the Crystallography Open Database and relaxing it with the learned potential PET-OMat"}, "values": {"magnetic_order": "ferromagnetic", "kind_of_order_is_decided_in_this_method": true, "net_moment_μB_per_formula_unit": 3.18, "magnetisation_T": 0.46, "site_moments_μB": {"Bi": -0.04, "Pu": 3.41, "O": -0.15}, "spin_polarisation_at_fermi_level_percent": 35, "with_spin_orbit": {"sizes_of_spin_moments_μB": {"Pu": 3.22}, "net_spin_moment_μB_per_formula_unit": 3.03}, "without_it_on_the_same_k_points": {"sizes_of_spin_moments_μB": {"Pu": 3.41}, "net_spin_moment_μB_per_formula_unit": 3.16}, "list_of_orders": [{"order": "parallel spins", "energy_meV_per_magnetic_atom": 0}, {"order": "spins opposed in 1/4 of the Pu–Pu pairs at 3.84 Å and half at 6.64 Å", "energy_meV_per_magnetic_atom": 29}, {"order": "spins opposed in 1/4 of the Pu–Pu pairs at 3.84 Å and 5/8 at 6.64 Å", "energy_meV_per_magnetic_atom": 49}, {"order": "spins opposed in half of the Pu–Pu pairs at 3.84 Å and half at 6.64 Å", "energy_meV_per_magnetic_atom": 62}, {"order": "spins opposed in all of the Pu–Pu pairs at 3.84 Å and half at 6.64 Å", "energy_meV_per_magnetic_atom": 178}]}, "ground_state": {"method": "r²SCAN+U", "program": "dft", "energy_above_hull_meV_per_atom": 69}, "notes_on_the_results": {"notes": ["By their coarse meshes of k-points, the list's energies can be several meV off.", "This is the lowest state found from seven collinear starts. The list's distances and energies, per Pu, are from rougher runs with fewer k-points, on the structure relaxed from parallel spins. With the two compared states relaxed and with the full k-points, the best other state of short period (spins opposed in 1/4 of the pairs at 3.84 Å and 5/8 at 6.64 Å) lies 43 meV per Pu higher. An order that turns over less often, as with two layers up and two down, or unevenly, as with one spin in four, lies closer to parallel spins, at +18.1 meV per Pu with the full k-points, but isn't counted as the best other state. The list leaves out further states, from +82 up.", "The electrons with a U may settle in several states, and this is the lowest that a search found in this cell.", "It isn't a half-metal: the minority spin has a gap of 2.17 eV, but the Fermi level lies 0.21 eV below it.", "The crystal comes out as a metal with its U, which suits insulators: a U favours moments, and an order of charges or orbitals that would open a gap can be missed."]}}